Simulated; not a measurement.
{"fragment": "CHOH", "formula": "CH2O", "covered_by": "acac*, 3 in the cell, or 1.6 a nm²", "abbreviations": {"acac": "acetylacetonate, C5H7O2"}, "face": "Ir(211)", "about": "Part of a network of reactions for the thermal atomic layer deposition of Ir on itself. The slab was cut from the crystal at rev-vdW-DF2's lattice (a = 3.859 Å), and is 8.5 Å thick, with its lowest 50% of atoms held. It has (111) terraces three atoms wide, between (100) steps. In rev-vdW-DF2's tests of this slab with Cl, CO and an adatom, a finer k-mesh than the energies' moved an energy of adsorption by up to 0.008 eV (0.4%), a wider cell (where the site was the same) by 0.009 eV (0.5%), and more held layers by 0.02 eV (1.2%), where the percentages are of those energies' mean size.", "method": "Plane-wave PAW DFT in our DFT code. rev-vdW-DF2 made the structures and vibrations, from starts that learned potentials proposed, and r²SCAN+rVV10, optB88-vdW and RPBE are single points on those structures. optB88-vdW is close kin to rev-vdW-DF2, so their agreement shows little. RPBE has no dispersion, so it binds large fragments too weakly, to the slab and to each other. A star marks what is adsorbed. Energies are electronic, with no zero-point energy unless they say so. PET-MAD ran with D3 dispersion. The slab is Ir120, with its lowest 60 atoms held, in a cell of 1.82 nm² by 27.5 Å, with a dipole correction. Its k-mesh is 2×2 shifted for structures and 2×2 shifted for energies, which are extrapolated from a Gaussian smearing of 0.2 eV. Each energy had a search for lower electronic states. rev-vdW-DF2's also tested for a magnet, and the other methods have spin only where it found one. In a bond or a structure the slab's atoms are marked (s) and the layer's (l), and z is from the slab's highest atom under the layer alone. Atoms count as bonded within 1.22 times the sum of their covalent radii plus 0.1 Å, and hollows of different stacking aren't told apart. Wavenumbers are with the slab held still, so by the reduced mass the stretch of a bond to one of its atoms is too low, by up to about half where that atom is much the lighter. The layer is held still too, so the stretch of a heavy atom's bond to one of its light atoms can be several times too low. The layer's copies are spectators, and whatever the equation names is added to them. Every structure has that same count, which stay whole on the slab but are arranged anew, and its energy is taken against the layer alone, as its own search arranged it, which needn't be the lowest way. What is added can squeeze the spectators into the rest of a small cell, which can cost more than on a wide face at this coverage. Only a metal atom that is added, bare or in a complex, may bond to spectators, and not if one of its ligands is their like. Any other bond to one counts as another species, and so as another step. Whether such a layer would form, or last at a process's temperature, isn't tested here.", "the_layer_alone_in_rev-vdW-DF2": {"copies_by_their_bonds": {"C to 1 Ir (×2); O to 1 Ir (×2)": 2, "C to 1 Ir (×3); O to 1 Ir (×2)": 1}}, "known_errors": ["Against 9 binding energies of H, O and small molecules on Ru, Rh and Ir, derived from measurements, the mean absolute error was 0.33 eV (29% of the mean size) in rev-vdW-DF2, 0.49 (43%) in r²SCAN+rVV10, 0.33 (29%) in optB88-vdW and 0.29 (25%) in RPBE. In rev-vdW-DF2, all of them were too strong. RPBE's error is mostly that of NH₃ and two alkanes, which it binds too weakly or not at all. In rev-vdW-DF2, 7 differences between them of over 0.2 eV (0.61 on average) were 25% off, and 100% had the right sign. So rev-vdW-DF2 missed our pass mark (0.2 eV and 25%, with differences under 50% off and 85% right in sign). Trends between faces are barely tested. No measured case had a halogen, a precursor or a large ligand, or was on Mo or a compound.", "That check is of clean faces. Among spectators only two values were checked, water's binding among O on Ru and CO's barrier to burning among O on Rh (with 0.44 of a layer, against the measured 0.5), and the mean absolute error was 0.18 eV (20% of the mean size) in rev-vdW-DF2, 0.33 (37%) in r²SCAN+rVV10, 0.18 (21%) in optB88-vdW and 0.27 (30%) in RPBE. These are too few for a pass.", "A lower arrangement may exist. A fragment that is no step's reactant has seldom had such a start.", "Of 161 random states and tops on covered faces, a search twice as long from another seed found one lower by over 0.1 eV for 29 (18%), by 1.12 eV at most, and only a higher one for 25. It found one for 1 of the 2 that had none.", "In 14 random cases with no spin in the narrower cells, VASP's r²SCAN+rVV10 gave the saddles' heights over their two ends within 0.008 eV of this program's on average (1.0% of their mean size), and 0.04 eV at worst."], "search": "The learned potential PET-MAD relaxed 66 starts, and then 32 changes to the lowest. Some were set aside, as it bonded to a spectator (5 starts); it broke up (1 start). Another learned potential relaxed the lowest again. DFT relaxed 4 of the proposed structures.", "reaction": "CH4(g) + H2O(g) → CHOH* + 2 H2(g)", "its_energy_eV": {"covered": {"rev-vdW-DF2": 0.45, "r²SCAN+rVV10": 0.47, "optB88-vdW": 0.46, "RPBE": 1.13, "range": "0.68 eV, 108% of their mean size (0.02 eV without RPBE)", "signs": "agree"}, "clean": {"rev-vdW-DF2": 0.45, "r²SCAN+rVV10": 0.47, "optB88-vdW": 0.47, "RPBE": 1.1}}, "rise_from_the_clean_face_eV": {"rev-vdW-DF2": -0.01, "r²SCAN+rVV10": 0.0, "optB88-vdW": -0.01, "RPBE": 0.03, "range": "0.04 eV, of values near zero (0.01 eV without RPBE)", "signs": "too near zero to tell"}, "in_rev-vdW-DF2": {"bonded": "C to 2 Ir", "bonded_on_the_clean_face": "C to 2 Ir", "bonds_to_the_slab_Å": {"C1–Ir(s)": [2.09, 2.09]}, "own_bonds_Å": {"C1–H2": 1.1, "C1–O3": 1.36, "O3–H4": 0.99}, "bader_charge_e": -0.12, "bader_charges_e": {"C1": 0.33, "H2": 0.06, "O3": -1.06, "H4": 0.55}, "work_function_eV": {"the_layer_alone": 4.23, "with_it": 4.24}, "wavenumbers_cm-1": "90 137 281 314 457 518 806 1089 1164 1338 2934 3344", "to_the_nearest_spectators_Å": ["H4–O(l) 3.14", "O3–H(l) 3.99", "C1–O(l) 4.50"], "structure_Å": "C1 0.00 0.00 1.48; H2 -0.68 -0.14 2.34; O3 1.25 0.26 1.95; H4 1.86 0.40 1.19; Ir(s) -0.84 1.17 -0.03; Ir(s) -0.32 -1.41 -0.04; O(l) 2.77 3.41 1.31; H(l) 4.19 -2.43 2.17; O(l) 0.19 -4.46 2.04"}, "notes": ["Some of the clean face's values are from a cell of another width."], "run_times": ["a search for a fragment's layers with the learned potential PET-MAD (260 atoms): 10,130 s on 16 vCPUs (AMD EPYC).", "anneals by molecular dynamics, and relaxations with a learned potential, and not DFT (162 atoms): 131 s on one shared H100.", "relaxations with a learned potential, and not DFT, 2 runs (162 to 166 atoms): 2 to 3 s each on one shared H100.", "rev-vdW-DF2 relaxation of a slab in our DFT code, 8 runs (162 to 166 atoms): 576 to 1,694 s each on 16 vCPUs (AMD EPYC).", "rev-vdW-DF2 single point on a slab in our DFT code, with a search for lower electronic states, 4 runs (162 to 166 atoms): 196 to 1,807 s each on 16 vCPUs (AMD EPYC, Intel Xeon).", "a search for a fragment's poses with the learned potential PET-MAD (124 atoms): 261 s on 16 vCPUs (AMD EPYC).", "a search for a fragment's poses among spectators with the learned potential PET-MAD (166 atoms): 1,076 s on 16 vCPUs (AMD EPYC).", "r²SCAN+rVV10 single point on a slab in our DFT code, with a search for lower electronic states, 2 runs (162 to 166 atoms): 373 to 639 s each on 16 vCPUs (AMD EPYC, Intel Xeon).", "optB88-vdW single point on a slab in our DFT code, with a search for lower electronic states, 2 runs (162 to 166 atoms): 160 to 164 s each on 16 vCPUs (AMD EPYC, Intel Xeon).", "RPBE single point on a slab in our DFT code, with a search for lower electronic states, 2 runs (162 to 166 atoms): 88 to 139 s each on 16 vCPUs (AMD EPYC, Intel Xeon).", "rev-vdW-DF2 force constants of an adsorbate by finite differences in our DFT code (166 atoms): 4,068 s on 16 vCPUs (Intel Xeon)."]}